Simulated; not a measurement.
{"material": "AlN with Zn on 8.33% of the cation sites and Ta on 4.17% of the cation sites, stress-free", "wanted": "its permittivity, stiffness and piezoelectric constants", "series": ["AlN with 4 X on cation sites and 2 Ta on cation sites, in a cell of 48 formula units, stress-free: the element X changes", "AlN with 4 Zn on cation sites and 2 X on cation sites, in a cell of 48 formula units, stress-free: the element X changes", "AlN with 2n Zn on cation sites and n Ta on cation sites, in a cell of 48 formula units, stress-free: the number n changes"], "method": "Plane-wave PAW DFT in our DFT code, at 0 K, in a neutral periodic cell of 48 formula units, Al42Zn4Ta2N48, with a smooth cutoff centred at 570 eV (510 in HSE06). Structures were searched with the learned potential PET-MAD, and relaxed on the forces of r²SCAN+rVV10. The cations are in one fixed quasi-random arrangement. The cell's a and c are relaxed, and it keeps its hexagonal shape. Values in r²SCAN, PBEsol, LDA and HSE06 are each relaxed again in that functional, on its own lattice. Gaps are between the last filled and the first empty level on four k-points that include Γ, after a search for lower electronic states. Optical permittivities and Born charges are by perturbation theory, on k-points that our DFT code refines. The ions' harmonic response, the stiffness and the Berry phases are by finite differences on the k-point (¼, ¼, ¼), and in HSE06 on those four points.", "definitions": "Permittivities are relative and at fixed strain, stiffnesses are at fixed field, and piezoelectric constants are the proper ones. All are those of one domain, with no part from moving walls, hopping defects or a change of phase. Axis 3 is c, from a cation to the anion that it bonds along c, and the tensors are averaged about it. d33f = e33/C33 and e31f = e31 − e33·C13/C33 are a clamped film's, kt² = e33²/(e33² + ε₀·ε33·C33), and the sound speed is the longitudinal one at open circuit. The effective polar frequency is that at which one vibration with all the Born charges' strength would give the ions' part of the permittivity. The shifts are means along axis 3, for a field or a strain along it, and linearity is tested only there. Coordinations are Hoppe's effective ones.", "known_errors": ["Mean errors of r²SCAN+rVV10 against measurements at room temperature, with marks that were set beforehand: undoped wurtzites' stiffness, 5% on 15 values (mark 10%); undoped wurtzites' piezoelectric constants, 17% on 6 values (mark 20%); undoped wurtzites' static permittivity, 8% on 5 values (mark 15%); AlScN's stiffness, 5% on 14 values (mark 10%) and 8% on 6 changes with doping (mark 50%); AlScN's piezoelectric constants e, 10% on 11 values (mark 20%) and 22% on 2 changes with doping (mark 50%); AlScN's piezoelectric constants d, 13% on 7 values (mark 30%); d33 in wurtzite alloys other than AlScN, 57% on 4 values (mark 30%), which misses; their gain in d33, 37% on 6 changes with doping (mark 50%); AlN alloys' coupling, 36% on 7 values (mark 30%) and 65% on 2 changes with doping (mark 50%), which misses; AlN alloys' sound speed, 6% on 5 values (mark 7%) and 20% on 3 changes with doping (mark 50%); AlN alloys' static permittivity, 19% on 8 values (mark 20%); wurtzites' optical permittivity, 12% on 11 values (mark 10%) and 37% on 5 changes with doping (mark 50%), which misses.", "For AlN and its alloys alone, the sizes were off by these amounts: static permittivity −35 to +15% (9 values); constants e −13 to +24% (14 values); constants d −22 to +28% (9 values); coupling −4 to +94% (7 values); stiffness −16 to +14% (19 values); optical permittivity −6 to −3% (3 values).", "Most alloys' measured values are films' or resonators', and laboratories differ by up to about half, so that error may not all be the method's. Strained films, GaN's piezoelectric constants and hosts other than AlN, GaN and ZnO weren't checked against measurements.", "Against denser k-meshes, in three alloys, the semilocal permittivities, stiffnesses and e33 moved by 0.2% at most, and the shears' e by under 2%.", "In 8 polar cells VASP, along our DFT code's patterns of shifts, differed on average by 12.6% in the ions' part of ε33, 1.2% in e33 and 0.3% in C33.", "In 12 nitride alloys, the standard deviation between two or three quasi-random arrangements was 0 to 8% in e33, 1 to 12% in d33f and 0 to 5% in ε33."], "phases": {"wurtzite": {"static_permittivity_33": {"r²SCAN+rVV10": 9.94, "r²SCAN": 9.97, "PBEsol": 10.67, "LDA": 10.4, "HSE06": 9.94}, "static_permittivity_11": {"r²SCAN+rVV10": 8.35, "r²SCAN": 8.38, "PBEsol": 8.9, "LDA": 8.69, "HSE06": 8.29}, "optical_permittivity_33": {"r²SCAN+rVV10": 4.71, "r²SCAN": 4.69, "PBEsol": 5.15, "LDA": 5.05, "HSE06": 4.57}, "optical_permittivity_11": {"r²SCAN+rVV10": 4.51, "r²SCAN": 4.49, "PBEsol": 4.91, "LDA": 4.82, "HSE06": 4.39}, "e33_C_per_m2": {"r²SCAN+rVV10": 1.58, "r²SCAN": 1.52, "PBEsol": 1.66, "LDA": 1.74, "HSE06": 1.6}, "e31_C_per_m2": {"r²SCAN+rVV10": -0.57, "r²SCAN": -0.55, "PBEsol": -0.61, "LDA": -0.64, "HSE06": -0.57}, "e15_C_per_m2": {"r²SCAN+rVV10": -0.3, "r²SCAN": -0.29, "PBEsol": -0.33, "LDA": -0.35, "HSE06": -0.3}, "d33_pm_per_V": {"r²SCAN+rVV10": 6.2, "r²SCAN": 5.9, "PBEsol": 7.3, "LDA": 7.3, "HSE06": 6.4}, "d31_pm_per_V": {"r²SCAN+rVV10": -2.5, "r²SCAN": -2.4, "PBEsol": -2.9, "LDA": -3.0, "HSE06": -2.5}, "d15_pm_per_V": {"r²SCAN+rVV10": -2.7, "r²SCAN": -2.6, "PBEsol": -3.2, "LDA": -3.3, "HSE06": -2.7}, "d33f_pm_per_V": {"r²SCAN+rVV10": 4.56, "r²SCAN": 4.39, "PBEsol": 5.19, "LDA": 5.22, "HSE06": 4.67}, "e31f_C_per_m2": {"r²SCAN+rVV10": -1.09, "r²SCAN": -1.04, "PBEsol": -1.19, "LDA": -1.26, "HSE06": -1.11}, "thickness_coupling_kt2_percent": {"r²SCAN+rVV10": 7.6, "r²SCAN": 7.0, "PBEsol": 8.4, "LDA": 9.0, "HSE06": 7.8}, "C33_GPa": {"r²SCAN+rVV10": 347, "r²SCAN": 347, "PBEsol": 319, "LDA": 334, "HSE06": 342}, "C11_GPa": {"r²SCAN+rVV10": 377, "r²SCAN": 375, "PBEsol": 350, "LDA": 368, "HSE06": 375}, "C12_GPa": {"r²SCAN+rVV10": 139, "r²SCAN": 136, "PBEsol": 135, "LDA": 143, "HSE06": 139}, "C13_GPa": {"r²SCAN+rVV10": 114, "r²SCAN": 111, "PBEsol": 112, "LDA": 119, "HSE06": 114}, "C44_GPa": {"r²SCAN+rVV10": 111, "r²SCAN": 111, "PBEsol": 101, "LDA": 105, "HSE06": 112}, "sound_speed_along_c_km_per_s": {"r²SCAN+rVV10": 9.75, "r²SCAN": 9.74, "PBEsol": 9.42, "LDA": 9.55, "HSE06": 9.7}, "gap_eV": {"r²SCAN+rVV10": 3.18, "r²SCAN": 3.2, "PBEsol": 2.77, "LDA": 2.74, "HSE06": 4.14}, "lattice_constants_A": {"r²SCAN+rVV10": [3.131, 5.009], "r²SCAN": [3.135, 5.017], "PBEsol": [3.139, 5.017], "LDA": [3.114, 4.976], "HSE06": [3.134, 5.006]}, "what_explains_them_in_r²SCAN+rVV10": {"c_over_a": 1.6, "mean_u": 0.3817, "least_and_most_buckling_of_a_column_A": [0.52, 0.63], "volume_per_cation_site_A3": 21.27, "density_g_per_cm3": 3.951, "by_element": {"Al": {"coordination": 4.0, "bond_A": 1.891, "bader_charge_e": 2.5, "born_charge_11_33_e": [2.58, 2.73], "shift_against_N_pm_per_MV_per_cm": 0.22, "shift_against_N_pm_per_percent_of_strain": 0.92}, "Zn": {"coordination": 4.0, "bond_A": 2.019, "bader_charge_e": 1.1, "born_charge_11_33_e": [1.77, 1.88], "shift_against_N_pm_per_MV_per_cm": 0.24, "shift_against_N_pm_per_percent_of_strain": 1.12}, "Ta": {"coordination": 3.9, "bond_A": 1.937, "bader_charge_e": 2.51, "born_charge_11_33_e": [3.64, 4.17], "shift_against_N_pm_per_MV_per_cm": 0.3, "shift_against_N_pm_per_percent_of_strain": 2.44}, "N": {"coordination": 3.9, "bond_A": 1.901, "bader_charge_e": -2.38, "born_charge_11_33_e": [-2.56, -2.72]}}, "largest_shear_stress_that_the_held_shape_leaves_GPa": 0.5, "effective_polar_frequency_11_33_per_cm": [648, 589], "ions'_part_of_the_permittivity_33": {"linear": 5.24, "between fields of ±1 MV/cm": 5.24}, "with_the_ions_clamped": {"e33_C_per_m2": -0.52, "C33_GPa": 459}, "ions'_part_of_e33_C_per_m2": {"linear": 2.1, "between strains of ±0.5%": 2.1}}}}, "changes": {"from": "AlN, stress-free", "the wurtzite phase's static permittivity along c": {"r²SCAN+rVV10": 0.79, "r²SCAN": 0.8, "PBEsol": 0.88, "LDA": 0.87, "HSE06": 0.79, "methods_agree_on_the_sign": "yes"}, "the wurtzite phase's e33, in C/m²": {"r²SCAN+rVV10": 0.07, "r²SCAN": 0.06, "PBEsol": 0.07, "LDA": 0.1, "HSE06": 0.07, "methods_agree_on_the_sign": "yes"}, "the wurtzite phase's d33 with its plane clamped, in pm/V": {"r²SCAN+rVV10": 0.64, "r²SCAN": 0.58, "PBEsol": 0.71, "LDA": 0.79, "HSE06": 0.65, "methods_agree_on_the_sign": "yes"}, "the wurtzite phase's thickness coupling kt², in %": {"r²SCAN+rVV10": 0.8, "r²SCAN": 0.6, "PBEsol": 0.8, "LDA": 1.1, "HSE06": 0.7, "methods_agree_on_the_sign": "yes"}, "the wurtzite phase's C33, in GPa": {"r²SCAN+rVV10": -37, "r²SCAN": -37, "PBEsol": -35, "LDA": -37, "HSE06": -39, "methods_agree_on_the_sign": "yes"}}, "r²SCAN+rVV10_structure_of_the_wurtzite_phase": {"cell_A": [[9.394, 0.0, 0.0], [0.0, 10.847, 0.0], [0.0, 0.0, 10.019]], "fractional_positions": {"Al": "0.9997 0.0024 0.0003; 0.1659 0.2490 0.9999; 0.9998 0.1673 0.2499; 0.1633 0.4153 0.2514; 0.0003 0.0015 0.4991; 0.1662 0.2502 0.4980; 0.9993 0.1670 0.7490; 0.1612 0.4111 0.7522; 0.9996 0.4988 0.0005; 0.1617 0.7528 0.0036; 0.0069 0.6640 0.2515; 0.1668 0.9191 0.2514; 0.9990 0.4975 0.5019; 0.1630 0.7538 0.4932; 0.9952 0.6636 0.7502; 0.1641 0.9228 0.7521; 0.3324 0.0018 0.9980; 0.4997 0.2488 0.0007; 0.3316 0.1679 0.2505; 0.4967 0.4106 0.2515; 0.4998 0.2482 0.4986; 0.3335 0.1658 0.7494; 0.3322 0.4937 0.0049; 0.5012 0.7537 0.9975; 0.3271 0.6645 0.2554; 0.4981 0.9245 0.2522; 0.4994 0.7562 0.4966; 0.5020 0.9242 0.7513; 0.6676 0.0019 0.0000; 0.8329 0.2488 0.9995; 0.6677 0.1666 0.2501; 0.6680 0.0013 0.4996; 0.8332 0.2495 0.5003; 0.6659 0.1667 0.7487; 0.8333 0.4154 0.7479; 0.6662 0.4960 0.9940; 0.8371 0.7528 0.9939; 0.8358 0.9240 0.2517; 0.6677 0.4927 0.5062; 0.8386 0.7532 0.5025; 0.6738 0.6659 0.7517; 0.8342 0.9194 0.7498", "Zn": "0.3322 0.0026 0.5014; 0.5049 0.4093 0.7531; 0.3332 0.4942 0.4928; 0.8418 0.4104 0.2556", "Ta": "0.3323 0.6668 0.7438; 0.6678 0.6665 0.2462", "N": "0.0012 0.0002 0.1891; 0.1653 0.2499 0.1884; 0.9986 0.1657 0.4403; 0.1543 0.4125 0.4375; 0.9990 0.0007 0.6904; 0.1658 0.2483 0.6903; 0.0002 0.1664 0.9386; 0.1657 0.4158 0.9413; 0.0089 0.5063 0.1855; 0.1679 0.7514 0.1911; 0.9984 0.6655 0.4411; 0.1552 0.9140 0.4368; 0.0009 0.5000 0.6935; 0.1586 0.7531 0.6891; 0.0005 0.6673 0.9391; 0.1646 0.9158 0.9421; 0.3324 0.0005 0.1887; 0.5003 0.2466 0.1899; 0.3321 0.1769 0.4355; 0.5120 0.4121 0.4370; 0.3323 0.9972 0.7048; 0.4996 0.2382 0.6860; 0.3326 0.1675 0.9411; 0.4986 0.4160 0.9544; 0.3325 0.5004 0.1944; 0.4940 0.7522 0.1888; 0.3336 0.6782 0.4433; 0.5121 0.9141 0.4364; 0.3223 0.5008 0.6997; 0.5090 0.7528 0.6894; 0.3324 0.6672 0.9416; 0.5013 0.9166 0.9416; 0.6669 0.9980 0.1892; 0.8331 0.2392 0.1856; 0.6687 0.1650 0.4396; 0.8333 0.4162 0.4546; 0.6690 0.9992 0.6906; 0.8330 0.2487 0.6918; 0.6658 0.1661 0.9391; 0.8335 0.4162 0.9396; 0.6583 0.5021 0.1855; 0.8402 0.7532 0.1877; 0.6682 0.6657 0.4410; 0.8338 0.9162 0.4406; 0.6751 0.5068 0.6920; 0.8347 0.7523 0.6918; 0.6674 0.6683 0.9446; 0.8338 0.9177 0.9403"}}, "run_times": ["one phase's search with PET-MAD, and its r²SCAN+rVV10 relaxations in our DFT code, 2 runs (96 atoms): 80 to 136 s each on 8 vCPUs (AMD EPYC).", "r²SCAN+rVV10 relaxations and responses to fields and strains, for 1 phase, in our DFT code (96 atoms): 462 s on 16 vCPUs (AMD EPYC).", "the phases relaxed again in r²SCAN, in our DFT code, with steps from PET-MAD (96 atoms): 56 s on 8 vCPUs (AMD EPYC).", "r²SCAN relaxations and responses to fields and strains, for 1 phase, in our DFT code (96 atoms): 300 s on 16 vCPUs (AMD EPYC).", "the phases relaxed again in PBEsol, in our DFT code, with steps from PET-MAD (96 atoms): 26 s on 8 vCPUs (AMD EPYC).", "PBEsol relaxations and responses to fields and strains, for 1 phase, in our DFT code (96 atoms): 229 s on 16 vCPUs (AMD EPYC).", "the phases relaxed again in LDA, in our DFT code, with steps from PET-MAD (96 atoms): 41 s on 8 vCPUs (AMD EPYC).", "LDA relaxations and responses to fields and strains, for 1 phase, in our DFT code (96 atoms): 244 s on 16 vCPUs (AMD EPYC).", "HSE06 relaxations and responses to fields and strains, for 1 phase, in our DFT code (96 atoms): 116 s on one H200."]}